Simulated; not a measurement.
{"formula": "Sc11Fe4Ga9", "space_group": "Cmmm", "property": "relaxed structure and formation energy", "method": {"name": "r²SCAN", "program": "dft", "known_error": "On magnetic metals in our tests, it missed measured formation enthalpies by 0.08 eV per atom and volumes by 2% on average. Its competing phases and elements may have used any of our builds. Put on one zero, their energies agreed within 0.13 meV per atom in nine of ten, but about one magnetic run in fifty ended in another state."}, "notes": ["The hull is built from a list of measured and predicted phases of these elements, in the same method. Most of those were relaxed by a learned potential and then loosely by DFT, which in a few left the potential's cell as it was.", "In our tests the cohesive energies of 22 transition metals missed by 0.4 eV per atom on average, and a compound carries its elements' errors in proportion.", "The states at the Fermi level are averaged over about 0.1 eV.", "A label such as Sc1 counts that element's sites, in the structure's order.", "The formation energy is relative to hcp Sc (ferromagnetic in r²SCAN, unlike the real metal; the moments lower that metal by about 40 meV per Sc atom), ferromagnetic bcc Fe and α-Ga.", "Our list of phases has no other structure of this formula, so none was compared.", "r²SCAN puts the magnetic metals Cr, Fe and Co too low in energy beside many of their compounds, so one that has been made can seem unstable, most of all where that element is among its competing phases. In our tests, the formation energies of CoSb, Co₂P, Zr₂Co, HfCo₂, FeGe, FeSi and Cr₃Si lay about 0.1 to 0.2 eV per atom above measured ones, but those of Pt's alloys with Cr or Fe (CrPt₃, FePt, FePt₃ and Fe₃Pt) lay about as far below.", "r²SCAN can give a metal moments that are too large, or that the real one lacks, and can choose the wrong order."], "values": {"formation_energy_eV_per_atom": -0.482, "energy_above_hull_meV_per_atom": 72, "cohesive_energy_eV_per_atom": 4.17, "band_gap_eV": 0.0, "states_at_fermi_level_per_eV_per_atom": 0.39, "unenhanced_sommerfeld_coefficient_mJ_per_K2_per_mol_of_atoms": 0.93, "density_g_per_cm3": 5.27, "volume_Å3_per_atom": 17.65, "magnetic_order": "antiferromagnetic", "kind_of_order_is_decided_in_this_method": true, "net_moment_μB_per_formula_unit": 0.0, "dimensions_of_bonding": 3, "is_polar": false, "nearest_neighbours_Å": {"Sc–Fe": 2.62, "Fe–Ga": 2.64, "Sc–Ga": 2.83}, "neighbours": {"Sc1": "8 Ga at 2.90 Å and 4 Sc (2 at 3.20 and 2 at 3.39 Å)", "Sc2 and Sc4": "4 Fe at 2.62 to 2.63 Å, 6 Ga at 2.93 to 3.11 Å and 4 Sc at 3.34 to 3.39 Å", "Sc3": "8 Ga (4 at 2.92 and 4 at 3.11 Å) and 5 Sc (2 at 3.17, 1 at 3.20 and 2 at 3.39 Å)", "Sc5": "2 Fe at 2.62 Å, 6 Ga (2 at 2.83, 2 at 2.86 and 2 at 3.10 Å) and 6 Sc at 3.14 to 3.39 Å", "Fe": "6 Sc (4 at 2.62 and 2 at 2.63 Å) and 3 Ga (1 at 2.64 and 2 at 2.73 Å)", "Ga1": "4 Fe at 2.64 Å and 8 Sc (4 at 3.08 and 4 at 3.11 Å)", "Ga2 and Ga3": "1 Fe at 2.73 Å, 1 Ga at 2.73 to 2.79 Å and 8 Sc at 2.83 to 3.11 Å"}, "shortest_distances_of_other_pairs_Å": {"Fe–Fe": 3.39}, "lowest_mixture_of_other_formulas": [{"formula": "ScGa", "space_group": "Cmcm", "share_of_atoms": 0.591, "formation_energy_eV_per_atom": -0.683, "structure_is_from": "the Materials Project"}, {"formula": "Sc6Fe23", "space_group": "Fm-3m", "share_of_atoms": 0.21, "formation_energy_eV_per_atom": -0.105, "structure_is_by_analogy": true}, {"formula": "Sc3Ga2", "space_group": "I4/mcm", "share_of_atoms": 0.199, "formation_energy_eV_per_atom": -0.643, "structure_is_from": "the Materials Project"}], "energy_above_that_mixture_meV_per_atom": 72}, "structure": {"cell": {"a": 12.914, "b": 19.368, "c": 3.388}, "sites": [["Sc", "2a", 0, 0, 0], ["Sc", "4g", 0.2978, 0, 0], ["Sc", "4i", 0, 0.1651, 0], ["Sc", "4i", 0, 0.3669, 0], ["Sc", "8p", 0.2454, 0.169, 0], ["Fe", "8q", 0.1452, 0.4041, 0.5], ["Ga", "2c", 0.5, 0, 0.5], ["Ga", "8q", 0.1059, 0.2654, 0.5], ["Ga", "8q", 0.1463, 0.0721, 0.5]], "relaxed_in": "r²SCAN", "before_relaxation": {"source": "a guess, made by putting other elements into a known structure and scaling its cell", "space_group": "Cmmm", "cell": {"a": 13.198, "b": 19.838, "c": 3.319}, "sites": [["Sc", "2a", 0, 0, 0], ["Sc", "4g", 0.3065, 0, 0], ["Sc", "4i", 0, 0.162, 0], ["Sc", "4i", 0, 0.372, 0], ["Sc", "8p", 0.2404, 0.1716, 0], ["Fe", "8q", 0.1537, 0.3982, 0.5], ["Ga", "2c", 0.5, 0, 0.5], ["Ga", "8q", 0.1048, 0.265, 0.5], ["Ga", "8q", 0.146, 0.0711, 0.5]]}}, "notes_on_the_results": {"notes": ["DFT reaches this structure both by itself and after a learned potential has taken the relaxation's first steps. No distortion of lower symmetry was looked for, except any that an order of spins or orbitals brings, so the crystal may be unstable against one."]}, "run_times": {"relaxation_and_ground_state": ["The learned potential PET-OMat, first guess at the structure, which DFT may not use (24 atoms): 7 s on 4 vCPUs (Intel Xeon).", "r²SCAN single point, 2 runs (24 atoms, 24 k-points, spin-polarised): 35 to 42 s each on 4 vCPUs (Intel Xeon).", "r²SCAN single point, 28 runs: from 12 s (24 atoms, 108 k-points, light settings) to 2.6 min (48 atoms, 108 k-points, spin-polarised) on 16 vCPUs, summing to 27 min.", "r²SCAN relaxation, 4 runs (spin-polarised): from 51 s (24 atoms, 32 k-points, 5 steps) to 4.1 min (48 atoms, 54 k-points, 6 steps) on 16 vCPUs (Intel Xeon), summing to 9.4 min.", "r²SCAN single point, 2 runs (24 atoms, spin-polarised, light settings): 28 s (108 k-points) and 93 s (96 k-points) on 16 vCPUs.", "r²SCAN single point with band energies (48 atoms, 108 k-points, bands at 82 k-points, spin-polarised): 4.1 min on 16 vCPUs (Intel Xeon).", "Together these used 11 vCPU-hours."]}}